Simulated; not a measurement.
{"formula": "La2PdAg", "space_group": "P2_1/m", "property": "Bader charges", "method": {"name": "r²SCAN, with Bader's analysis of the density", "program": "our DFT code", "known_error": "In our tests on over 100 crystals, our DFT code's and VASP's mean charges of an element differed by 0.01 e in the median, and by about 0.3 e at most, in perchlorates, where our DFT code's match a calculation with all the electrons."}, "notes": ["A Bader charge is not an oxidation state: in a salt it's usually smaller, and in an alloy it also counts how the atoms share the space.", "Our own script averages the atoms' charges, and gives any maximum of the density on a bond between two like atoms of a non-metal or metalloid to those atoms.", "Electrons between the atoms, as in an electride, count as an atom's unless the density has a maximum there."], "structure": {"cell": {"a": 6.114, "b": 4.773, "c": 8.022, "beta": 111.79}, "sites": [["La", "2e", 0.2194, 0.25, 0.433], ["La", "2e", 0.2411, 0.25, 0.925], ["Pd", "2e", 0.6597, 0.25, 0.2944], ["Ag", "2e", 0.6731, 0.25, 0.7918]], "relaxed_in": "r²SCAN", "starting_structure": "a calculated one from the Alexandria database"}, "values": {"mean_charges_e": {"La": 1.35, "Pd": -1.52, "Ag": -1.18}, "mean_basin_volumes_Å3": {"La": 24.9, "Pd": 29.7, "Ag": 29.2}}, "ground_state": {"method": "r²SCAN", "program": "our DFT code", "energy_above_hull_meV_per_atom": 17, "magnetic_order": "none"}, "notes_on_the_results": {"notes": ["The remaining notes are on the crystal's structure and ground state.", "Another structure of this formula, one built by analogy with a form of La₂CoAg, in space group P2_1/m too but with its atoms arranged differently, lies 10 meV per atom below the crystal."]}, "run_times": {"this_property": ["Our DFT code, r²SCAN single point with Bader charges (8 atoms, 420 k-points): 16 s on 16 vCPUs (AMD EPYC)."]}}